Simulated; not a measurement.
{"formula": "ScFeRh2", "space_group": "P4/mmm", "property": "relaxed structure and formation energy", "method": {"name": "r²SCAN", "program": "dft", "known_error": "On magnetic metals in our tests, it missed measured formation enthalpies by 0.08 eV per atom and volumes by 2% on average. Its competing phases and elements may have used any of our builds. Put on one zero, their energies agreed within 0.13 meV per atom in nine of ten, but about one magnetic run in fifty ended in another state."}, "notes": ["A learned potential took the relaxation's first steps, and DFT finished it. No distortion of lower symmetry was looked for, except any that an order of spins or orbitals brings, so the crystal may be unstable against one.", "The hull is built from a list of measured and predicted phases of these elements, in the same method. Most of those were relaxed by a learned potential and then loosely by DFT, which in a few left the potential's cell as it was.", "In our tests the cohesive energies of 22 transition metals missed by 0.4 eV per atom on average, and a compound carries its elements' errors in proportion.", "The states at the Fermi level are averaged over about 0.1 eV.", "The formation energy is relative to hcp Sc (ferromagnetic in r²SCAN, unlike the real metal; the moments lower that metal by about 40 meV per Sc atom), ferromagnetic bcc Fe and fcc Rh.", "r²SCAN puts the magnetic metals Cr, Fe and Co too low in energy beside many of their compounds, so one that has been made can seem unstable, most of all where that element is among its competing phases. In our tests, the formation energies of CoSb, Co₂P, Zr₂Co, HfCo₂, FeGe, FeSi and Cr₃Si lay about 0.1 to 0.2 eV per atom above measured ones, but those of Pt's alloys with Cr or Fe (CrPt₃, FePt, FePt₃ and Fe₃Pt) lay about as far below.", "r²SCAN can give a metal moments that are too large, or that the real one lacks, and can choose the wrong order."], "caution": "Some of these results are doubtful; see the notes after them.", "structure": {"cell": {"a": 4.301, "c": 3.196}, "sites": [["Sc", "1a", 0, 0, 0], ["Fe", "1c", 0.5, 0.5, 0], ["Rh", "2e", 0, 0.5, 0.5]], "relaxed_in": "r²SCAN", "before_relaxation": {"source": "a calculated one from the Alexandria database", "space_group": "P4/mmm", "cell": {"a": 4.285, "c": 3.284}, "sites": [["Sc", "1a", 0, 0, 0], ["Fe", "1c", 0.5, 0.5, 0], ["Rh", "2e", 0, 0.5, 0.5]]}}, "values": {"formation_energy_eV_per_atom": -0.62, "energy_above_hull_meV_per_atom": 35, "cohesive_energy_eV_per_atom": 5.51, "band_gap_eV": 0.0, "states_at_fermi_level_per_eV_per_atom": 0.39, "unenhanced_sommerfeld_coefficient_mJ_per_K2_per_mol_of_atoms": 0.93, "density_g_per_cm3": 8.61, "volume_Å3_per_atom": 14.78, "magnetic_order": "antiferromagnetic", "kind_of_order_is_decided_in_this_method": false, "net_moment_μB_per_formula_unit": 0.0, "dimensions_of_bonding": 3, "is_polar": false, "nearest_neighbours_Å": {"Fe–Rh": 2.68, "Sc–Rh": 2.68}, "neighbours": {"Sc": "8 Rh at 2.68 Å, 4 Fe at 3.04 Å and 2 Sc at 3.20 Å", "Fe": "8 Rh at 2.68 Å and 4 Sc at 3.04 Å", "Rh": "4 Sc at 2.68 Å, 4 Fe at 2.68 Å and 4 Rh at 3.04 Å"}, "shortest_distances_of_other_pairs_Å": {"Fe–Fe": 3.2}, "lowest_mixture_of_other_formulas": [{"formula": "FeRh", "space_group": "Pm-3m", "share_of_atoms": 0.5, "formation_energy_eV_per_atom": -0.235, "structure_is_from": "the Materials Project"}, {"formula": "ScRh", "space_group": "Pm-3m", "share_of_atoms": 0.5, "formation_energy_eV_per_atom": -1.075, "structure_is_from": "the Materials Project"}], "energy_above_that_mixture_meV_per_atom": 35}, "notes_on_the_results": {"notes": ["Another structure of this formula, one built by analogy with a form of ScMnRh₂, in space group Fm-3m, lies 6 meV per atom above the crystal.", "The magnetic order is undecided, since the lowest states are too close to rank with confidence."]}, "run_times": {"relaxation_and_ground_state": ["The learned potential PET-OMat, first guess at the structure, which DFT may not use (4 atoms): 7 s on 4 vCPUs (Intel Xeon).", "r²SCAN single point, 14 runs: from 10 s (4 atoms, 144 k-points, spin-polarised) to 48 s (16 atoms, 196 k-points, spin-polarised, light settings) on 4 vCPUs (Intel Xeon), summing to 4.4 min.", "r²SCAN single point, 3 runs (spin-polarised): from 13 s (16 atoms, 256 k-points, light settings) to 23 s (8 atoms, 1,782 k-points) on 16 vCPUs, summing to 55 s.", "r²SCAN relaxation (4 atoms, 576 k-points, spin-polarised, 5 steps): 28 s on 4 vCPUs (Intel Xeon).", "r²SCAN relaxation, 4 runs (spin-polarised): from 6 s (8 atoms, 300 k-points, 5 steps) to 33 s (4 atoms, 3,564 k-points, 6 steps) on 16 vCPUs, summing to 65 s.", "r²SCAN single point with band energies (8 atoms, 1,782 k-points, bands at 198 k-points, spin-polarised): 15 s on 16 vCPUs (AMD EPYC).", "Together these used 56 vCPU-minutes."]}}